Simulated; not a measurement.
{"formula": "FeF2·2H2O", "space_group": "C2/m", "property": "Bader charges", "method": {"name": "r²SCAN+U+rVV10 (U = 2.5 eV on Fe), with Bader's analysis of the density", "program": "our DFT code", "known_error": "In our tests on over 100 crystals, our DFT code's and VASP's mean charges of an element differed by 0.01 e in the median, and by about 0.3 e at most, in perchlorates, where our DFT code's match a calculation with all the electrons."}, "notes": ["A Bader charge is not an oxidation state: in a salt it's usually smaller, and in an alloy it also counts how the atoms share the space.", "Our own script averages the atoms' charges, and gives any maximum of the density on a bond between two like atoms of a non-metal or metalloid to those atoms.", "The remaining notes are on the crystal's structure and ground state.", "In our tests on oxides, the gap in r²SCAN with a U missed measured ones by 0.5 eV on average, and was about as often too wide as too narrow.", "r²SCAN+U+rVV10 can choose the wrong magnetic order, or give one to a crystal that really has none."], "structure": {"cell": {"a": 6.292, "b": 7.805, "c": 3.176, "beta": 100.72}, "sites": [["Fe", "2a", 0, 0, 0], ["O", "4g", 0, 0.2666, 0], ["H", "8j", 0.1044, 0.3406, 0.1807], ["F", "4i", 0.2208, 0, 0.5969]], "relaxed_in": "r²SCAN+U+rVV10 (U = 2.5 eV on Fe)", "starting_structure": "a calculated one, made by putting other elements into a structure from the Materials Project or the Crystallography Open Database and relaxing it with the learned potential PET-OMat"}, "values": {"mean_charges_e": {"Fe": 1.59, "O": -1.27, "H": 0.65, "F": -0.81}, "mean_basin_volumes_Å3": {"Fe": 9.6, "O": 16.2, "H": 1.6, "F": 14.1}}, "ground_state": {"method": "r²SCAN+U+rVV10", "program": "our DFT code", "energy_above_hull_meV_per_atom": 0, "magnetic_order": "antiferromagnetic"}, "run_times": {"this_property": ["Our DFT code, r²SCAN+U+rVV10 single point with Bader charges (18 atoms, 240 k-points, spin-polarised): 10 s on 16 vCPUs (AMD EPYC)."]}}